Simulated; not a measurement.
{"formula": "Cu3TiO4", "space_group": "C2/m", "property": "refractive index and optical absorption", "method": {"name": "r²SCAN+U by independent particles, moved to HSE06's gap, without excitons, local fields, phonons or spin–orbit coupling", "program": "dft", "known_error": "We have no test on magnets, and in our tests on 54 other crystals with direct gaps over 1.2 eV, it missed the refractive index measured below the gap by 3% on average."}, "notes": ["Those differ slightly, which adds to the error of any difference between the runs, and can by itself fail a check.", "The onsets share the error of HSE06's gap. In our tests on nine magnetic oxides of copper, HSE06's gap was always wider than the measured one, by 1.4 eV on average.", "The remaining notes are on the crystal's structure and ground state.", "r²SCAN binds monovalent Cu in oxides too weakly against divalent Cu and the metal, by about 0.1 eV for each Cu atom in our test against measurement. So it makes Cu₂O unstable against CuO and Cu, though the real one is stable.", "r²SCAN+U can choose the wrong magnetic order, or give one to a crystal that really has none."], "caution": "Some of these results are doubtful; see the notes after them.", "structure": {"cell": {"a": 11.683, "b": 2.942, "c": 5.779, "beta": 107.01}, "sites": [["Cu", "2a", 0, 0, 0], ["Cu", "4i", 0.2658, 0, 0.7064], ["Ti", "2d", 0, 0.5, 0.5], ["O", "4i", 0.1043, 0, 0.6553], ["O", "4i", 0.4294, 0, 0.7791]], "relaxed_in": "r²SCAN+U (U = 1.4 eV on Ti)", "starting_structure": "a calculated one from the Alexandria database"}, "values": {"refractive_index_at_long_wavelengths": 2.47, "electronic_permittivity": 6.11, "refractive_index_at_589_nm": 2.8, "refractive_index_at_589_nm_by_polarisation": {"at 21° from a": 2.57, "at 38° from c": 2.84, "along b": 2.99}, "birefringence_at_long_wavelengths": 0.276, "birefringence_at_589_nm": 0.426, "abbe_number": null, "onset_of_direct_absorption_at_1_per_μm_eV": 2.33, "onset_above_band_gap_eV": 0.18, "onset_of_direct_absorption_at_10_per_μm_eV": 2.35, "direct_absorption_at_589_nm_per_μm": 0, "efficiency_of_an_ideal_solar_cell_0.5_μm_thick_by_direct_absorption_percent": 14.4}, "ground_state": {"method": "r²SCAN+U", "program": "dft", "energy_above_hull_meV_per_atom": 35, "magnetic_order": "antiferromagnetic"}, "notes_on_the_results": {"notes": ["Every transition is moved up by 1.48 eV, which makes the least direct gap 2.33 eV, as in HSE06. The band gap in HSE06 is 2.15 eV, and without phonons nothing is absorbed between the two.", "The transition across r²SCAN+U's least direct gap is forbidden or nearly so: its Kane energy 2|p|²/m is under 0.01 eV. No transition at that point up to 3.0 eV higher has a mean Kane energy of 1 eV. But absorption is strong just above that gap, so the transition across the least direct gap doesn't describe the edge.", "Up to 9 eV, the mean ε₂, smoothed by 0.1 eV, has 5 peaks, of which the lowest in energy and the most prominent are 2.5 at 2.5 eV, 6.7 at 3.5 eV, 7.9 at 5.7 eV and 5.2 at 7.2 eV.", "The mean index rises by 0.0348 from 656 to 486 nm, for an Abbe number of 51.8, which doesn't count, since the crystal absorbs at or near those wavelengths.", "The mean indices, the absorption, its onsets and the efficiency are from n and k averaged over the three principal polarisations, whose permittivities are the eigenvalues of the complex tensor. The electronic permittivity is the mean of those eigenvalues in the static limit, and so needn't be the mean index squared.", "Sunlight (AM1.5G) offers 11.5 mA/cm² above the band gap of 2.15 eV, of which a film 500 nm thick on a mirror, with no reflection at its front, absorbs 8.5 by direct transitions. With only the radiative loss of a perfect absorber with that gap, a film's efficiency would be 14.4%. That is as uncertain as the absorption near the edge.", "The shift exceeds the gap that it corrects, so the strength of the absorption near the edge is uncertain. Where that absorption is strong, the index is uncertain too, even at long wavelengths. In a magnet one shift for all transitions is crude, and those within an ion's own shell, which colour many such crystals, are missing.", "The remaining notes are on the crystal's structure and ground state.", "The crystal's relaxation began in space group Cm with 8 atoms in the primitive cell, and ended within 0.03 Å of the higher symmetry of space group C2/m.", "The crystal has moments on Cu, which has no U, and in our tests on such compounds the gap in r²SCAN+U was typically a third of HSE06's."]}, "run_times": {"this_property": ["HSE06 single point with band energies (16 atoms, 40 k-points, bands at 12 k-points, spin-polarised): 2.3 min on 16 vCPUs (Intel Xeon).", "PBEsol+U single point (16 atoms, 18 k-points, spin-polarised): 21 s on 4 vCPUs (Intel Xeon).", "PBEsol+U single point (16 atoms, 18 k-points, spin-polarised): 9 s on 16 vCPUs (Intel Xeon).", "PBEsol+U search for the lowest filling of the orbitals (16 atoms, 18 k-points, spin-polarised, light settings): 18 s on 4 vCPUs (Intel Xeon).", "HSE06 single point with band energies (16 atoms, 40 k-points, bands at 12 k-points, spin-polarised): 11 min on 16 vCPUs (Intel Xeon).", "r²SCAN+U single point with independent-particle optics (16 atoms, 240 k-points, 54 empty bands, k·p interpolation between the k-points, spin-polarised): 35 min on 16 vCPUs (Intel Xeon).", "r²SCAN+U single point with independent-particle optics (16 atoms, 240 k-points, 1 k-point for the optics, 31 empty bands, spin-polarised): 10 min on 4 vCPUs (Intel Xeon).", "Together these used 14 vCPU-hours."]}}